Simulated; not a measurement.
{"formula": "BaSm2ZnO5", "space_group": "Pnma", "property": "the electronic and static permittivities, Born charges and optical vibrations at Γ", "method": {"name": "the dielectric response, starting from the crystal as relaxed in BLYP", "program": "our DFT code", "run_in": "BLYP", "as_run": ["Our DFT code calculated the response to a field and the vibrations at Γ by perturbation theory in BLYP, for the relaxed crystal."], "by_quantity": ["birefringence: BLYP, of the electrons alone, at long wavelengths; in size", "refractive index: BLYP, of the electrons alone, at long wavelengths"], "in_general": "Perturbation theory gives the electronic permittivity and, except in most magnets, the Born charges. Where it can't take the ground state's functional, another stands in. Harmonic vibrations give the ions' part. Against measurements, r²SCAN's electronic permittivity was typically 5% off (HSE06's 2%), at worst 31% high or 66% low, and the top frequency 3%. Across 120 crystals, r²SCAN's static permittivity was typically 4% off below 20, and 21% above. Our DFT code gives the electrons' response and force constants. A repeat uses VASP. Our own scripts take slopes where runs give only forces or Berry phases, impose symmetry and sum rules, find the modes, and apply Gonze and Lee's formulas.", "caveats": ["Our PAW files hold the 4f electrons of Sm in the core, as those of a trivalent ion, so its 4f moments and levels are left out unless a method treats that shell by name."]}, "notes": ["Our DFT code calculated the response to a field and the vibrations at Γ by perturbation theory in BLYP, for the relaxed crystal."], "caution": "Some of these results are doubtful; see the notes after them.", "values": {"electronic_permittivity": 4.51, "static_permittivity": 31.7, "refractive_index": 2.123, "birefringence": 0.033, "lowest_optical_vibration_at_Γ_in_cm⁻¹": -10, "highest_vibration_at_Γ_without_the_longitudinal_shift_in_cm⁻¹": 543, "highest_vibration_at_Γ_with_the_longitudinal_shift_in_cm⁻¹": 545}, "structure": {"cell": {"a": 12.808, "b": 5.916, "c": 7.382}, "sites": [["Ba", "4c", 0.1007, 0.25, 0.0768], ["Sm", "4c", 0.2082, 0.25, 0.6147], ["Sm", "4c", 0.4256, 0.25, 0.8967], ["Zn", "4c", 0.3522, 0.25, 0.3073], ["O", "4c", 0.4028, 0.25, 0.5653], ["O", "8d", 0.0669, 0.505, 0.6631], ["O", "8d", 0.2242, 0.0038, 0.3499]], "relaxed_in": "BLYP", "starting_structure": "a measured one from the Crystallography Open Database"}, "notes_on_the_results": {"notes": ["Electronic permittivity ε∞, with the ions held: 4.56 along a, 4.53 along b and 4.42 along c, with a mean of 4.51. Well below the gap and above the vibrations, the mean gives a refractive index of 2.123, and the birefringence is 0.033.", "Born charges in e, as means over directions, with their range over an element's sites: Ba +2.77, Sm +3.78 to +3.92, Zn +2.15, O −2.57 to −2.49.", "Static permittivity, with the ions free and the cell held: 28.3 along a, 42.0 along b and 24.8 along c, with a mean of 31.7. Of the 27.2 that the ions add to the mean, 5.06 comes from the vibration at 48 cm⁻¹ (kinetic energy 78% O and 17% Ba), 2.99 from that at 171 cm⁻¹ (85% O and 14% Sm) and 2.62 from that at 259 cm⁻¹ (78% O and 15% Zn). No mean frequency of the polar vibrations is given, since the lowest vibration came out imaginary.", "Optical vibrations at Γ, without the longitudinal shift, run from 10i to 543 cm⁻¹, and number 105. The lowest one's kinetic energy is 42% Sm and 40% O, and the highest one's 99% O. With the field that a long polar wave brings, the highest frequency in any direction is 545 cm⁻¹.", "The lowest frequency is too near zero to tell whether the crystal would distort, since for such a vibration a real one under 22 cm⁻¹ can't be told from an imaginary one.", "By site, the lowest vibration's kinetic energy is 31% O3, 27% Sm2 and 15% Sm1."], "on_the_method": {"caveats": ["No mean frequency of the polar vibrations is given, since the lowest vibration came out imaginary.", "The lowest frequency is too near zero to tell whether the crystal would distort, since for such a vibration a real one under 22 cm⁻¹ can't be told from an imaginary one."]}}, "run_times": {"this_calculation": ["Our DFT code, BLYP DFPT Γ-point phonons, permittivity and Born charges with their ground state (36 atoms, 16 k-points, 72-point k-mesh for the field's response in a reduced basis): 14 min on 16 vCPUs (Intel Xeon)."]}}